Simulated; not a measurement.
{"formula": "AgFeS2", "space_group": "I-42d", "property": "piezoelectric response", "method": {"name": "r²SCAN, from the Berry phases and stresses of strained cells, the Born charges and the vibrations at Γ, at 0 K, with those charges from Berry phases, and with the electronic permittivity in HSE06, in its magnetic order", "program": "dft", "known_error": "In our tests of r²SCAN on three crystals like wurtzite, d₃₃ was 2 to 20% from the measured one, and a soft crystal's coefficients, or those whose electrons' and atoms' parts largely cancel, can be much further off; none of those tests was on a magnet."}, "notes": ["Perturbation theory here doesn't take r²SCAN with spin, so the electronic permittivity, on which k² and g rest in part, is HSE06's. In our tests HSE06's electronic permittivity was 5% below the measured one in MnO, and 7 to 25% below PBEsol+U's in four oxides.", "The coefficients are the independent ones of one domain, in Voigt's notation, with x along a and y in the plane of a and b. e is for a held strain, and d for a free crystal. Both change sign in the inverted crystal.", "The remaining notes are on the crystal's structure and ground state.", "r²SCAN's large moments can open a gap in a chalcogenide or pnictide of Fe, Co or Ni that is really a metal, as FeSe is, though a real gap may also be over twice as wide.", "r²SCAN can choose the wrong magnetic order, or give one to a crystal that really has none."], "caution": "Some of these results are doubtful; see the notes after them.", "values": {"largest_longitudinal_e_C_per_m2": 0.18, "largest_longitudinal_d_pC_per_N": 4.6, "largest_shear_d_pC_per_N": 8.7, "size_of_hydrostatic_d_pC_per_N": 0.0, "largest_longitudinal_g_mV_m_per_N": 45.2, "largest_thickness_coupling_k2_percent": 0.4, "largest_shear_thickness_coupling_k2_percent": 1.4, "largest_clamped_film_e31f_C_per_m2": 0.2, "largest_harvesting_figure_GPa": 0.41, "e_C_per_m2": {"e14": 0.17, "e36": 0.14}, "d_pC_per_N": {"d14": 8.7, "d36": 6.3}, "elastic_constants_GPa": {"C11": 86.1, "C12": 61.2, "C13": 58.1, "C33": 75.3, "C44": 19.3, "C66": 21.6}}, "structure": {"cell": {"a": 5.653, "c": 10.398}, "sites": [["Ag", "4a", 0, 0, 0], ["Fe", "4b", 0, 0, 0.5], ["S", "8d", 0.2947, 0.25, 0.125]], "relaxed_in": "r²SCAN", "starting_structure": "a measured one from the Crystallography Open Database"}, "ground_state": {"method": "r²SCAN", "program": "dft", "energy_above_hull_meV_per_atom": 0, "magnetic_order": "antiferromagnetic"}, "notes_on_the_results": {"notes": ["Those differ slightly, which adds to the error of any difference between the runs, and can by itself fail a check.", "The longitudinal e is largest in size along (x, y, z) = (0.58, 0.58, 0.58), at +0.18 C/m². Of that, −0.95 comes from the electrons with the atoms held, and +1.13 from the atoms' shifts.", "A plate's most nearly longitudinal thickness vibration has a coupling k² of up to 0.4%, with the plate's normal along (x, y, z) = (0.57, 0.57, 0.60). Along it, the static permittivity with the cell held is 11.3, and the stiffness against stretching is 93 GPa. A shear thickness vibration's k² is up to 1.4%, with the normal along the lattice's [110]. Its motion is along (x, y, z) = (0.00, 0.00, 1.00), with an e of 0.17 C/m² in size and a stiffness at zero field of 19.3 GPa. The static permittivity along that normal is 11.4.", "In a film that its substrate holds in the plane, the transverse coefficient e₃₁,f, which is the charge on its faces for a stretch in the plane, is up to 0.20 C/m² in size, with the film's normal along (x, y, z) = (0.57, 0.57, 0.58). With that normal, e₃₁,f is −0.20 C/m² for a stretch along (x, y, z) = (−0.41, −0.41, 0.81), against −0.19 for one across that. Of the −0.20, +1.00 comes from the electrons with the atoms held, and −1.20 from the atoms' shifts. The harvesting figure e₃₁,f²/ε is up to 0.41 GPa, with the normal along (x, y, z) = (0.57, 0.57, 0.58), where the film's relative permittivity is 11.3.", "In size, the largest longitudinal d is 4.6 pC/N, along (x, y, z) = (0.58, 0.58, 0.58). The largest voltage coefficient g of a plate with electrodes on its faces, which is d over the free crystal's permittivity, both along its normal, is 45.2 mV m/N, along (x, y, z) = (0.58, 0.58, 0.58). The largest shear coefficient of any cut is 8.7 pC/N in size, with the field along a, and the shear in the plane normal to the field. The crystal isn't polar, so an equal pressure on all sides gives no polarisation.", "The electrons' and the atoms' parts largely cancel, so e and the figures that follow from it are rough.", "For comparison, the crystal was relaxed again and calculated wholly in PBEsol, with a U of 3.5 eV on Fe. Its volume there is 2.3% smaller. Its gap on the k-mesh is then 1.03 eV. That gives a largest longitudinal e of 0.10 C/m² and d of 2.6 pC/N. That relaxation, and any run in PBEsol with phonons or Berry phases, count in this record's times, but not in its values."]}, "run_times": {"this_property": ["r²SCAN finite-difference Γ-point phonons with their ground state (8 atoms, 147 k-points, spin-polarised): 4.5 min on 16 vCPUs (AMD EPYC).", "r²SCAN single point with Berry-phase polarisation (8 atoms, 7×7×7 k-mesh, spin-polarised): 1.9 min on 4 vCPUs (AMD EPYC).", "r²SCAN single point with Berry-phase polarisation, 7 runs (8 atoms, 7×7×7 k-mesh, spin-polarised): 57 to 91 s each on 16 vCPUs (AMD EPYC), summing to 9.3 min.", "HSE06 single point (8 atoms, 75 k-points, spin-polarised): 43 s on 16 vCPUs (AMD EPYC).", "HSE06 DFPT permittivity and Born charges with their ground state (8 atoms, 75 k-points, spin-polarised): 20 min on 32 vCPUs (AMD EPYC).", "r²SCAN single point with Berry-phase polarisation, 3 runs (8 atoms, 6×6×6 k-mesh, spin-polarised): 22 to 36 s each on 4 vCPUs (AMD EPYC), summing to 93 s.", "r²SCAN single point with Berry-phase polarisation, 2 runs (8 atoms, 6×6×6 k-mesh, spin-polarised): 18 to 22 s each on 16 vCPUs (AMD EPYC).", "PBEsol+U single point, 2 runs (8 atoms, spin-polarised): 5 s (75 k-points) and 9 s (245 k-points) on 4 vCPUs (Intel Xeon 6975P-C).", "PBEsol+U relaxation (8 atoms, 75 k-points, spin-polarised, 5 steps): 15 s on 4 vCPUs (Intel Xeon Platinum 8124M).", "PBEsol+U single point with band energies (8 atoms, 245 k-points, bands at 85 k-points, spin-polarised): 9 s on 16 vCPUs (AMD EPYC).", "PBEsol+U single point with band energies (8 atoms, 245 k-points, bands at 46 k-points, spin-polarised): 21 s on 4 vCPUs (Intel Xeon Platinum 8488C).", "PBEsol+U DFPT Γ-point phonons, permittivity and Born charges with their ground state (8 atoms, 147 k-points, 256-point k-mesh for the field's response in a reduced basis, 2,400-point k-mesh for the sum of the electric susceptibility, spin-polarised): 4.5 min on 16 vCPUs (AMD EPYC).", "PBEsol+U single point with Berry-phase polarisation, 3 runs (8 atoms, 6×6×6 k-mesh, spin-polarised): 13 to 23 s each on 4 vCPUs (AMD EPYC), summing to 59 s.", "PBEsol+U single point with Berry-phase polarisation, 2 runs (8 atoms, 6×6×6 k-mesh, spin-polarised): 14 to 15 s each on 16 vCPUs (AMD EPYC).", "Together these used 16 vCPU-hours."]}}